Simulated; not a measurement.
{"series": "Core levels after adsorption of the compounds SiX4 on Mo(110), with half a layer of O in threefold hollows (2×1)", "what_changes": "the ligands", "about": "These values are gathered from the members' own records, and the series may have further members that aren't given here. A pair of members is compared in the methods that have both. The methods disagree on it if two put it in opposite orders, each by more than any stated margin, and it's otherwise too close to tell if one is within that margin. Signs are counted likewise. A percentage is null where the mean size is within the margin. Agreement between methods doesn't show that they're right.", "quantities": [{"quantity": "Si 2p3/2 binding energy from the Fermi level, in eV", "methods_and_checks": ["Plane-wave PAW DFT in VASP 6.6.1, as the difference of total energies with and without a core hole, corrected on a surface for the hole's periodic images. Each functional takes the same structure, which r²SCAN+rVV10 in our DFT code relaxed, mostly from a learned potential's proposal. Each element's binding energies are tied to one measured line, so the functionals' agreement on their size shows little, and it's their changes between members that test them. The runs have a frozen core, and on our test molecules r²SCAN's 2p shifts of Al, Si, P and S were on average 6 to 7% larger than all-electron PySCF's, by up to 0.6 eV, and some metals' were off by as large a share or more. A small shift whose initial- and final-state parts nearly cancel can be off by a larger one. A member with unlike atoms of an element gives the sort that its note names. Unless the quantity names an element, that atom can be of another element from one member to the next, as the one that binds comes first. Outside metals each face has its own zero, its vacuum level, so a change of binding energy between faces includes that of their potentials, and spectra wouldn't show it as it stands. Members can differ in their site and coverage, and their own records have the known errors."], "members": [{"member": "SiH4", "note": "2p3/2 of Si in SiH4, bonded to 4 H; its sort is unchecked against measurements", "r²SCAN": 100.44, "RPBE": 100.45, "PBEsol": 100.33}, {"member": "SiF4", "note": "2p3/2 of Si in SiF4, bonded to 4 F, and to O of the surface; its own record has a doubt; its sort is unchecked against measurements", "r²SCAN": 103.41, "RPBE": 103.24, "PBEsol": 103.11}, {"member": "Si(OEt)4", "note": "2p3/2 of Si in Si(OEt)4, bonded to 4 O; its sort is unchecked against measurements", "r²SCAN": 103.01, "RPBE": 102.89, "PBEsol": 102.76}], "agreement": {"margin": 0.1, "all methods": {"on_each_member's_sign": {"agree": 3, "disagree": 0}, "on_each_pair's_order": {"agree": 3, "disagree": 0}}, "RPBE against r²SCAN": {"on_each_member's_sign": {"agree": 3, "disagree": 0}, "on_each_pair's_order": {"agree": 3, "disagree": 0}, "mean_difference": -0.0933, "mean_absolute_difference_as_percent_of_the_mean_size": 0.1, "mean_absolute_difference_in_changes_between_members_as_percent_of_their_mean_size": 6.1}, "PBEsol against r²SCAN": {"on_each_member's_sign": {"agree": 3, "disagree": 0}, "on_each_pair's_order": {"agree": 3, "disagree": 0}, "mean_difference": -0.22, "mean_absolute_difference_as_percent_of_the_mean_size": 0.2, "mean_absolute_difference_in_changes_between_members_as_percent_of_their_mean_size": 6.4}}}, {"quantity": "shift of the named atom's line from the free molecule's, in eV", "methods_and_checks": ["Plane-wave PAW DFT in VASP 6.6.1, as the difference of total energies with and without a core hole, corrected on a surface for the hole's periodic images. Each functional takes the same structure, which r²SCAN+rVV10 in our DFT code relaxed, mostly from a learned potential's proposal. Each element's binding energies are tied to one measured line, so the functionals' agreement on their size shows little, and it's their changes between members that test them. The runs have a frozen core, and on our test molecules r²SCAN's 2p shifts of Al, Si, P and S were on average 6 to 7% larger than all-electron PySCF's, by up to 0.6 eV, and some metals' were off by as large a share or more. A small shift whose initial- and final-state parts nearly cancel can be off by a larger one. A member with unlike atoms of an element gives the sort that its note names. Unless the quantity names an element, that atom can be of another element from one member to the next, as the one that binds comes first. Outside metals each face has its own zero, its vacuum level, so a change of binding energy between faces includes that of their potentials, and spectra wouldn't show it as it stands. Members can differ in their site and coverage, and their own records have the known errors."], "members": [{"member": "SiH4", "note": "2p3/2 of Si in SiH4, bonded to 4 H; counted from free SiH4's Si bonded to 4 H; its sort is unchecked against measurements", "r²SCAN": -1.57, "RPBE": -1.75, "PBEsol": -1.61}, {"member": "SiF4", "note": "2p3/2 of Si in SiF4, bonded to 4 F, and to O of the surface; counted from free SiF4's Si bonded to 4 F; its own record has a doubt; its sort is unchecked against measurements", "r²SCAN": -3.36, "RPBE": -3.4, "PBEsol": -3.33}, {"member": "Si(OEt)4", "note": "2p3/2 of Si in Si(OEt)4, bonded to 4 O; counted from free Si(OEt)4's Si bonded to 4 O; its sort is unchecked against measurements", "r²SCAN": 0.61, "RPBE": 0.48, "PBEsol": 0.56}], "agreement": {"margin": 0.1, "all methods": {"on_each_member's_sign": {"agree": 3, "disagree": 0}, "on_each_pair's_order": {"agree": 3, "disagree": 0}}, "RPBE against r²SCAN": {"on_each_member's_sign": {"agree": 3, "disagree": 0}, "on_each_pair's_order": {"agree": 3, "disagree": 0}, "mean_difference": -0.117, "mean_absolute_difference_as_percent_of_the_mean_size": 6.3, "mean_absolute_difference_in_changes_between_members_as_percent_of_their_mean_size": 3.5}, "PBEsol against r²SCAN": {"on_each_member's_sign": {"agree": 3, "disagree": 0}, "on_each_pair's_order": {"agree": 3, "disagree": 0}, "mean_difference": -0.02, "mean_absolute_difference_as_percent_of_the_mean_size": 2.2, "mean_absolute_difference_in_changes_between_members_as_percent_of_their_mean_size": 2.0}}}, {"quantity": "shift from the substrate's own line, of a surface atom that the species has changed, in eV", "methods_and_checks": ["Plane-wave PAW DFT in VASP 6.6.1, as the difference of total energies with and without a core hole, corrected on a surface for the hole's periodic images. Each functional takes the same structure, which r²SCAN+rVV10 in our DFT code relaxed, mostly from a learned potential's proposal. Each element's binding energies are tied to one measured line, so the functionals' agreement on their size shows little, and it's their changes between members that test them. The runs have a frozen core, and on our test molecules r²SCAN's 2p shifts of Al, Si, P and S were on average 6 to 7% larger than all-electron PySCF's, by up to 0.6 eV, and some metals' were off by as large a share or more. A small shift whose initial- and final-state parts nearly cancel can be off by a larger one. A member with unlike atoms of an element gives the sort that its note names. Unless the quantity names an element, that atom can be of another element from one member to the next, as the one that binds comes first. Outside metals each face has its own zero, its vacuum level, so a change of binding energy between faces includes that of their potentials, and spectra wouldn't show it as it stands. Members can differ in their site and coverage, and their own records have the known errors."], "members": [{"member": "SiH4", "note": "3d5/2 of surface Mo bonded to H, O and 10 Mo; its sort is unchecked against measurements", "r²SCAN": 0.15, "RPBE": 0.11, "PBEsol": 0.11}, {"member": "SiF4", "note": "3d5/2 of surface Mo bonded to O and 10 Mo, and to F of the species; its own record has a doubt; its sort is unchecked against measurements", "r²SCAN": 0.31, "RPBE": 0.26, "PBEsol": 0.27}, {"member": "Si(OEt)4", "note": "3d5/2 of surface Mo bonded to O and 10 Mo, and to O of the species; its sort is unchecked against measurements", "r²SCAN": 0.21, "RPBE": 0.16, "PBEsol": 0.17}], "agreement": {"margin": 0.1, "all methods": {"on_each_member's_sign": {"agree": 3, "disagree": 0}, "on_each_pair's_order": {"agree": 1, "disagree": 0, "too_close_to_tell": 2}}, "RPBE against r²SCAN": {"on_each_member's_sign": {"agree": 3, "disagree": 0}, "on_each_pair's_order": {"agree": 1, "disagree": 0, "too_close_to_tell": 2}, "mean_difference": -0.0467, "mean_absolute_difference_as_percent_of_the_mean_size": 20.9, "mean_absolute_difference_in_changes_between_members_as_percent_of_their_mean_size": 6.2}, "PBEsol against r²SCAN": {"on_each_member's_sign": {"agree": 3, "disagree": 0}, "on_each_pair's_order": {"agree": 1, "disagree": 0, "too_close_to_tell": 2}, "mean_difference": -0.04, "mean_absolute_difference_as_percent_of_the_mean_size": 17.9, "mean_absolute_difference_in_changes_between_members_as_percent_of_their_mean_size": 0.0}}}]}